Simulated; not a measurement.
{"material": "amorphous Al₀.₈Si₀.₂O₁.₃₇N₀.₁₅ on GaN", "family": "amorphous insulators on GaN and silicon carbide", "design": {"channel": "GaN", "host": "Al", "guest": "Si", "share": 0.2, "nitrogen": 0.1}, "what": "one periodic stack of amorphous Al₀.₈Si₀.₂O₁.₃₇N₀.₁₅ and GaN(0001), with two interfaces", "formula": "Al40Ga120H18N128O77Si10", "method": "Quenched from the melt with the learned potential PET-MAD, and partly relaxed in r²SCAN with the channel's inner planes held. The barriers use this stack's line-up, HSE06 edges for the channel, and dielectric-dependent PBE0 edges for the vibrating glass. The channel is two mirrored halves, whose backs are capped with hydrogen and face each other across a gap.", "check_against_measurements": {"summary": "Barriers for holes were compared with 18 photoemission values from three groups, mostly of simple oxides on GaN. A change of insulator within one group's values was 0.63 eV off, against 1.03 eV for predicting no change, but among the metal oxides alone it was hardly better than predicting no change. Barriers for electrons failed the same check (1.6 eV off, no better than no change), and oxynitrides, the interface's own dipole and the other properties are unchecked.", "properties": {"barrier for holes": {"bar": "missed, with an error in a change of 0.63 eV, where 0.5 was allowed and predicting no change gives 1.03", "least_change_taken_as_resolved": "0.65 eV"}}, "failed": {"barrier for electrons": "an error in a change of 1.63 eV, against a bar of 0.50 and 1.60 for predicting no change"}}, "known_limit": "Against 12 measured cases on GaN and SiC, ten of this method's conduction edges were within about 0.8 eV, as often high as low. MgO's was about 3 eV too low, and that of an oxide of Al and Ti 1.5 eV too high. So a change in the barrier for electrons between insulators was no better than predicting none.", "caveats": ["By our own rule, a cell is partly crystallised if its cations' strongest Bragg peak is over half a perfect crystal's. Glassy ones have 0.15 to 0.4 of it, and some lie between.", "The hybrid's gaps of these glasses can miss those of real films by about 2 eV either way. Silica's is 9.9 eV against a measured 8.9 (Afanas'ev and Stesmans, 2000), and MgO's barriers on GaN are 2.3 eV for holes and 0.1 for electrons, against a measured 1.2 and 2.8 (Supardan and colleagues, 2019)."], "against_photoemission": "This very pair wasn't compared. In the check's Al₂O₃ on GaN, the insulator's conduction edge over the channel's valence edge is 0.13 eV above the median of 3 series of measurements (whose values span 0.8 eV), and the barrier for holes is within 0.1 eV of the median of 2 series of measurements (whose values span 0.8 eV). Nitrogen moves the valence edge, and this design may miss by another amount.", "quench_ps": 13.8, "partly_crystallised": false, "strongest_bragg_peak_of_the_cations": 0.167, "barriers_ev": {"electrons": 2.786, "holes": 1.079}, "r2scan_gap_at_one_k_point_ev": 1.622, "largest_force_left_ev_angstrom": 0.156, "structure_from_learned_potential": {"lattice_angstrom": [[9.567, 5.524, 0.0], [-9.567, 5.524, 0.0], [0.0, 0.0, 46.059]], "sites_fractional": [["Ga", 0.0051, 0.5057, 0.6081], ["Ga", 0.1648, 0.8327, 0.6116], ["Ga", 0.9989, 0.0053, 0.6092], ["Ga", 0.1709, 0.3385, 0.6086], ["Ga", 0.3334, 0.6672, 0.6103], ["Ga", 0.3351, 0.1715, 0.6083], ["Ga", 0.5083, 0.5085, 0.6093], ["Ga", 0.6672, 0.8345, 0.6062], ["Ga", 0.4983, 0.997, 0.6103], ["Ga", 0.6677, 0.3312, 0.6085], ["Ga", 0.8347, 0.669, 0.6084], ["Ga", 0.8374, 0.1704, 0.6058], ["N", 0.1691, 0.672, 0.5948], ["N", 0.3312, 0.0008, 0.5971], ["N", 0.1678, 0.1697, 0.5951], ["N", 0.3394, 0.5019, 0.5953], ["N", 0.4986, 0.8326, 0.5952], ["N", 0.5038, 0.337, 0.5955], ["N", 0.6714, 0.6695, 0.5939], ["N", 0.8345, 0.0026, 0.5936], ["N", 0.6645, 0.1646, 0.595], ["N", 0.834, 0.5002, 0.5958], ["N", 0.0009, 0.8382, 0.5961], ["N", 0.0053, 0.3401, 0.5947], ["Ga", 0.1676, 0.668, 0.5529], ["Ga", 0.3326, 0.9994, 0.5536], ["Ga", 0.1666, 0.167, 0.5527], ["Ga", 0.3346, 0.5006, 0.553], ["Ga", 0.4991, 0.8331, 0.5528], ["Ga", 0.5005, 0.3341, 0.5528], ["Ga", 0.6671, 0.6665, 0.552], ["Ga", 0.8339, 1.0, 0.5519], ["Ga", 0.6654, 0.1658, 0.5526], ["Ga", 0.8335, 0.5, 0.5528], ["Ga", 0.0008, 0.8344, 0.5533], ["Ga", 0.0014, 0.3348, 0.5522], ["N", 0.0, 0.5, 0.5389], ["N", 0.1667, 0.8333, 0.5389], ["N", 0.0, 0.0, 0.5389], ["N", 0.1667, 0.3333, 0.5389], ["N", 0.3333, 0.6667, 0.5389], ["N", 0.3333, 0.1667, 0.5389], ["N", 0.5, 0.5, 0.5389], ["N", 0.6667, 0.8333, 0.5389], ["N", 0.5, 0.0, 0.5389], ["N", 0.6667, 0.3333, 0.5389], ["N", 0.8333, 0.6667, 0.5389], ["N", 0.8333, 0.1667, 0.5389], ["Ga", 0.0, 0.5, 0.4964], ["Ga", 0.1667, 0.8333, 0.4964], ["Ga", 0.0, 0.0, 0.4964], ["Ga", 0.1667, 0.3333, 0.4964], ["Ga", 0.3333, 0.6667, 0.4964], ["Ga", 0.3333, 0.1667, 0.4964], ["Ga", 0.5, 0.5, 0.4964], ["Ga", 0.6667, 0.8333, 0.4964], ["Ga", 0.5, 0.0, 0.4964], ["Ga", 0.6667, 0.3333, 0.4964], ["Ga", 0.8333, 0.6667, 0.4964], ["Ga", 0.8333, 0.1667, 0.4964], ["N", 0.1667, 0.6667, 0.4825], ["N", 0.3333, 1.0, 0.4825], ["N", 0.1667, 0.1667, 0.4825], ["N", 0.3333, 0.5, 0.4825], ["N", 0.5, 0.8333, 0.4825], ["N", 0.5, 0.3333, 0.4825], ["N", 0.6667, 0.6667, 0.4825], ["N", 0.8333, 1.0, 0.4825], ["N", 0.6667, 0.1667, 0.4825], ["N", 0.8333, 0.5, 0.4825], ["N", 0.0, 0.8333, 0.4825], ["N", 1.0, 0.3333, 0.4825], ["Ga", 0.1667, 0.6667, 0.44], ["Ga", 0.3333, 1.0, 0.44], ["Ga", 0.1667, 0.1667, 0.44], ["Ga", 0.3333, 0.5, 0.44], ["Ga", 0.5, 0.8333, 0.44], ["Ga", 0.5, 0.3333, 0.44], ["Ga", 0.6667, 0.6667, 0.44], ["Ga", 0.8333, 1.0, 0.44], ["Ga", 0.6667, 0.1667, 0.44], ["Ga", 0.8333, 0.5, 0.44], ["Ga", 0.0, 0.8333, 0.44], ["Ga", 1.0, 0.3333, 0.44], ["N", 0.0, 0.5, 0.4261], ["N", 0.1667, 0.8333, 0.4261], ["N", 0.0, 0.0, 0.4261], ["N", 0.1667, 0.3333, 0.4261], ["N", 0.3333, 0.6667, 0.4261], ["N", 0.3333, 0.1667, 0.4261], ["N", 0.5, 0.5, 0.4261], ["N", 0.6667, 0.8333, 0.4261], ["N", 0.5, 0.0, 0.4261], ["N", 0.6667, 0.3333, 0.4261], ["N", 0.8333, 0.6667, 0.4261], ["N", 0.8333, 0.1667, 0.4261], ["Ga", 0.0, 0.5, 0.3836], ["Ga", 0.1667, 0.8333, 0.3836], ["Ga", 0.0, 0.0, 0.3836], ["Ga", 0.1667, 0.3333, 0.3836], ["Ga", 0.3333, 0.6667, 0.3836], ["Ga", 0.3333, 0.1667, 0.3836], ["Ga", 0.5, 0.5, 0.3836], ["Ga", 0.6667, 0.8333, 0.3836], ["Ga", 0.5, 0.0, 0.3836], ["Ga", 0.6667, 0.3333, 0.3836], ["Ga", 0.8333, 0.6667, 0.3836], ["Ga", 0.8333, 0.1667, 0.3836], ["N", 0.1667, 0.6667, 0.3697], ["N", 0.3333, 1.0, 0.3697], ["N", 0.1667, 0.1667, 0.3697], ["N", 0.3333, 0.5, 0.3697], ["N", 0.5, 0.8333, 0.3697], ["N", 0.5, 0.3333, 0.3697], ["N", 0.6667, 0.6667, 0.3697], ["N", 0.8333, 1.0, 0.3697], ["N", 0.6667, 0.1667, 0.3697], ["N", 0.8333, 0.5, 0.3697], ["N", 0.0, 0.8333, 0.3697], ["N", 1.0, 0.3333, 0.3697], ["H", 0.3333, 1.0, 0.3476], ["H", 0.1667, 0.1667, 0.3476], ["H", 0.3333, 0.5, 0.3476], ["H", 0.5, 0.8333, 0.3476], ["H", 0.6667, 0.6667, 0.3476], ["H", 0.6667, 0.1667, 0.3476], ["H", 0.8333, 0.5, 0.3476], ["H", 0.0, 0.8333, 0.3476], ["H", 1.0, 0.3333, 0.3476], ["Ga", 0.0042, 0.4979, 0.999], ["Ga", 0.1695, 0.8366, 0.9992], ["Ga", 0.0008, 0.9965, 0.0036], ["Ga", 0.1677, 0.3267, 0.002], ["Ga", 0.3348, 0.662, 0.9976], ["Ga", 0.3386, 0.1681, 0.0001], ["Ga", 0.5087, 0.4991, 0.9991], ["Ga", 0.6667, 0.8269, 0.999], ["Ga", 0.5054, 0.9949, 0.002], ["Ga", 0.6647, 0.3233, 0.9988], ["Ga", 0.8349, 0.6651, 0.0017], ["Ga", 0.837, 0.1626, 0.0005], ["N", 0.1698, 0.6677, 0.0128], ["N", 0.3376, 0.9992, 0.0136], ["N", 0.1704, 0.1636, 0.0151], ["N", 0.3375, 0.4965, 0.0125], ["N", 0.4987, 0.8245, 0.0139], ["N", 0.5051, 0.3318, 0.014], ["N", 0.6688, 0.664, 0.015], ["N", 0.8309, 0.9928, 0.0146], ["N", 0.6714, 0.1652, 0.0144], ["N", 0.8333, 0.4931, 0.0116], ["N", 0.0039, 0.8308, 0.0153], ["N", 0.0037, 0.3338, 0.0145], ["Ga", 0.1676, 0.6672, 0.0556], ["Ga", 0.3335, 0.9997, 0.0562], ["Ga", 0.1678, 0.1667, 0.0572], ["Ga", 0.3348, 0.5005, 0.0557], ["Ga", 0.4998, 0.8313, 0.0562], ["Ga", 0.501, 0.3335, 0.0562], ["Ga", 0.6666, 0.6666, 0.0566], ["Ga", 0.8319, 0.9985, 0.0567], ["Ga", 0.6676, 0.1671, 0.0566], ["Ga", 0.8332, 0.4985, 0.0557], ["Ga", 0.0009, 0.8327, 0.0571], ["Ga", 0.0003, 0.3337, 0.0565], ["N", 0.0, 0.5, 0.0703], ["N", 0.1667, 0.8333, 0.0703], ["N", 0.0, 0.0, 0.0703], ["N", 0.1667, 0.3333, 0.0703], ["N", 0.3333, 0.6667, 0.0703], ["N", 0.3333, 0.1667, 0.0703], ["N", 0.5, 0.5, 0.0703], ["N", 0.6667, 0.8333, 0.0703], ["N", 0.5, 0.0, 0.0703], ["N", 0.6667, 0.3333, 0.0703], ["N", 0.8333, 0.6667, 0.0703], ["N", 0.8333, 0.1667, 0.0703], ["Ga", 0.0, 0.5, 0.1128], ["Ga", 0.1667, 0.8333, 0.1128], ["Ga", 0.0, 0.0, 0.1128], ["Ga", 0.1667, 0.3333, 0.1128], ["Ga", 0.3333, 0.6667, 0.1128], ["Ga", 0.3333, 0.1667, 0.1128], ["Ga", 0.5, 0.5, 0.1128], ["Ga", 0.6667, 0.8333, 0.1128], ["Ga", 0.5, 0.0, 0.1128], ["Ga", 0.6667, 0.3333, 0.1128], ["Ga", 0.8333, 0.6667, 0.1128], ["Ga", 0.8333, 0.1667, 0.1128], ["N", 0.1667, 0.6667, 0.1267], ["N", 0.3333, 1.0, 0.1267], ["N", 0.1667, 0.1667, 0.1267], ["N", 0.3333, 0.5, 0.1267], ["N", 0.5, 0.8333, 0.1267], ["N", 0.5, 0.3333, 0.1267], ["N", 0.6667, 0.6667, 0.1267], ["N", 0.8333, 1.0, 0.1267], ["N", 0.6667, 0.1667, 0.1267], ["N", 0.8333, 0.5, 0.1267], ["N", 0.0, 0.8333, 0.1267], ["N", 1.0, 0.3333, 0.1267], ["Ga", 0.1667, 0.6667, 0.1692], ["Ga", 0.3333, 1.0, 0.1692], ["Ga", 0.1667, 0.1667, 0.1692], ["Ga", 0.3333, 0.5, 0.1692], ["Ga", 0.5, 0.8333, 0.1692], ["Ga", 0.5, 0.3333, 0.1692], ["Ga", 0.6667, 0.6667, 0.1692], ["Ga", 0.8333, 1.0, 0.1692], ["Ga", 0.6667, 0.1667, 0.1692], ["Ga", 0.8333, 0.5, 0.1692], ["Ga", 0.0, 0.8333, 0.1692], ["Ga", 1.0, 0.3333, 0.1692], ["N", 0.0, 0.5, 0.1831], ["N", 0.1667, 0.8333, 0.1831], ["N", 0.0, 0.0, 0.1831], ["N", 0.1667, 0.3333, 0.1831], ["N", 0.3333, 0.6667, 0.1831], ["N", 0.3333, 0.1667, 0.1831], ["N", 0.5, 0.5, 0.1831], ["N", 0.6667, 0.8333, 0.1831], ["N", 0.5, 0.0, 0.1831], ["N", 0.6667, 0.3333, 0.1831], ["N", 0.8333, 0.6667, 0.1831], ["N", 0.8333, 0.1667, 0.1831], ["Ga", 0.0, 0.5, 0.2256], ["Ga", 0.1667, 0.8333, 0.2256], ["Ga", 0.0, 0.0, 0.2256], ["Ga", 0.1667, 0.3333, 0.2256], ["Ga", 0.3333, 0.6667, 0.2256], ["Ga", 0.3333, 0.1667, 0.2256], ["Ga", 0.5, 0.5, 0.2256], ["Ga", 0.6667, 0.8333, 0.2256], ["Ga", 0.5, 0.0, 0.2256], ["Ga", 0.6667, 0.3333, 0.2256], ["Ga", 0.8333, 0.6667, 0.2256], ["Ga", 0.8333, 0.1667, 0.2256], ["N", 0.1667, 0.6667, 0.2394], ["N", 0.3333, 1.0, 0.2394], ["N", 0.1667, 0.1667, 0.2394], ["N", 0.3333, 0.5, 0.2394], ["N", 0.5, 0.8333, 0.2394], ["N", 0.5, 0.3333, 0.2394], ["N", 0.6667, 0.6667, 0.2394], ["N", 0.8333, 1.0, 0.2394], ["N", 0.6667, 0.1667, 0.2394], ["N", 0.8333, 0.5, 0.2394], ["N", 0.0, 0.8333, 0.2394], ["N", 1.0, 0.3333, 0.2394], ["H", 0.3333, 1.0, 0.2616], ["H", 0.1667, 0.1667, 0.2616], ["H", 0.3333, 0.5, 0.2616], ["H", 0.5, 0.8333, 0.2616], ["H", 0.6667, 0.6667, 0.2616], ["H", 0.6667, 0.1667, 0.2616], ["H", 0.8333, 0.5, 0.2616], ["H", 0.0, 0.8333, 0.2616], ["H", 1.0, 0.3333, 0.2616], ["N", 0.6725, 0.9127, 0.7373], ["O", 0.0477, 0.5182, 0.9584], ["O", 0.1016, 0.8103, 0.836], ["O", 0.9993, 0.126, 0.91], ["O", 0.4375, 0.8309, 0.7007], ["O", 0.0102, 0.5221, 0.6496], ["O", 0.1631, 0.4268, 0.9076], ["Al", 0.8108, 0.0001, 0.6647], ["Al", 0.2572, 0.5957, 0.8914], ["O", 0.4154, 0.1901, 0.7489], ["Al", 0.9908, 0.8508, 0.9459], ["O", 0.8506, 0.7011, 0.9629], ["Al", 0.7085, 0.6675, 0.9366], ["O", 0.2792, 0.8911, 0.8726], ["N", 0.4552, 0.7046, 0.7565], ["N", 0.6898, 0.0585, 0.6876], ["Al", 0.5382, 0.3013, 0.8698], ["O", 0.6444, 0.9169, 0.795], ["O", 0.1934, 0.2435, 0.8663], ["Al", 0.2826, 0.9796, 0.8393], ["Al", 0.2967, 0.5873, 0.7751], ["Al", 0.5832, 0.4866, 0.7255], ["Al", 0.7148, 0.7065, 0.6687], ["Al", 0.3642, 0.1774, 0.7095], ["O", 0.2041, 0.6819, 0.7756], ["Si", 0.488, 0.8365, 0.7339], ["O", 0.9882, 0.4453, 0.8007], ["Si", 0.8632, 0.4742, 0.7161], ["O", 0.9149, 0.2539, 0.8695], ["O", 0.1705, 0.0492, 0.8272], ["O", 0.5684, 0.5247, 0.6484], ["O", 0.9541, 0.6199, 0.6969], ["O", 0.1757, 0.9249, 0.7717], ["O", 0.1195, 0.7959, 0.6507], ["Al", 0.4341, 0.9513, 0.8913], ["Al", 0.5045, 0.5075, 0.8881], ["Al", 0.542, 0.3649, 0.9377], ["Al", 0.279, 0.1758, 0.8883], ["Al", 0.1716, 0.694, 0.9443], ["O", 0.4744, 0.3542, 0.698], ["O", 0.4479, 0.8041, 0.9039], ["O", 0.6269, 0.2719, 0.9562], ["Si", 0.6272, 0.8046, 0.7691], ["Al", 0.7442, 0.2293, 0.6686], ["O", 0.5671, 0.0335, 0.8653], ["Al", 0.5184, 0.1133, 0.7405], ["Al", 0.7754, 0.5036, 0.8846], ["O", 0.7461, 0.9544, 0.8824], ["Al", 0.7408, 0.1732, 0.8789], ["N", 0.5752, 0.6682, 0.9089], ["N", 0.3173, 0.6459, 0.9545], ["O", 0.9624, 0.1842, 0.7222], ["O", 0.912, 0.1909, 0.7792], ["Al", 0.777, 0.8158, 0.7257], ["Al", 0.0602, 0.3747, 0.7301], ["Al", 0.9915, 0.8386, 0.7704], ["O", 0.9424, 0.6141, 0.876], ["O", 0.6906, 0.1587, 0.7504], ["O", 0.6412, 0.7825, 0.9599], ["O", 0.7053, 0.5107, 0.9193], ["Si", 0.0181, 0.8999, 0.8317], ["N", 0.1608, 0.8489, 0.9562], ["O", 0.8709, 0.823, 0.9179], ["O", 0.1521, 0.4171, 0.765], ["Al", 0.7353, 0.1107, 0.7856], ["O", 0.6628, 0.6465, 0.7054], ["Al", 0.0608, 0.2678, 0.8844], ["O", 0.5067, 0.7891, 0.8459], ["O", 0.7189, 0.733, 0.762], ["O", 0.7188, 0.4495, 0.7284], ["Al", 0.2824, 0.0293, 0.9395], ["O", 0.378, 0.9306, 0.8142], ["Al", 0.1164, 0.7205, 0.8686], ["O", 0.0154, 0.0068, 0.9631], ["O", 0.4757, 0.9731, 0.6493], ["Al", 0.5155, 0.353, 0.6615], ["Al", 0.9958, 0.1445, 0.9478], ["Al", 0.1727, 0.4941, 0.6657], ["O", 0.5466, 0.9938, 0.9635], ["O", 0.835, 0.1679, 0.6454], ["O", 0.1844, 0.0339, 0.9109], ["O", 0.1644, 0.3377, 0.6498], ["O", 0.3578, 0.1818, 0.9604], ["O", 0.3483, 0.5752, 0.8101], ["Al", 0.0145, 0.5709, 0.7745], ["Al", 0.7708, 0.0971, 0.7241], ["O", 0.1693, 0.6763, 0.9067], ["Si", 0.5971, 0.1209, 0.9408], ["O", 0.1629, 0.4646, 0.7018], ["O", 0.9582, 0.9198, 0.8613], ["O", 0.4326, 0.934, 0.7527], ["O", 0.6618, 0.1373, 0.8152], ["Al", 0.2167, 0.2276, 0.8268], ["O", 0.384, 0.1529, 0.8586], ["O", 0.3056, 0.632, 0.6481], ["O", 0.3766, 0.548, 0.8691], ["O", 0.929, 0.8688, 0.8033], ["O", 0.1125, 0.2955, 0.8177], ["O", 0.6454, 0.304, 0.6499], ["O", 0.9367, 0.664, 0.7661], ["O", 0.3564, 0.2878, 0.8019], ["O", 0.862, 0.1606, 0.9622], ["Al", 0.5895, 0.8056, 0.8823], ["O", 0.6997, 0.3164, 0.8772], ["O", 0.6995, 0.1339, 0.9161], ["O", 0.8272, 0.8826, 0.6893], ["O", 0.956, 0.926, 0.7401], ["O", 0.8413, 0.3447, 0.6957], ["O", 0.1472, 0.3079, 0.9609], ["O", 0.8463, 0.6621, 0.6504], ["O", 0.0025, 0.0525, 0.6486], ["Al", 0.0684, 0.1014, 0.7305], ["Si", 0.5082, 0.9839, 0.6835], ["Al", 0.8965, 0.9535, 0.8925], ["Al", 0.2877, 0.8671, 0.7793], ["Al", 0.1671, 0.1846, 0.663], ["Si", 0.9883, 0.6548, 0.6628], ["O", 0.3388, 0.2209, 0.6482], ["N", 0.4683, 0.0944, 0.7016], ["Al", 0.5513, 0.9681, 0.8277], ["Si", 0.3557, 0.2859, 0.7671], ["O", 0.1878, 0.1374, 0.6992], ["O", 0.2249, 0.6368, 0.8552], ["Si", 0.0345, 0.3321, 0.7936], ["O", 0.4416, 0.0552, 0.9218], ["O", 0.459, 0.4373, 0.7531], ["O", 0.5516, 0.4997, 0.9604], ["O", 0.6988, 0.8339, 0.6452], ["O", 0.9663, 0.4634, 0.7408], ["Al", 0.167, 0.4605, 0.9457], ["N", 0.4395, 0.3262, 0.9029], ["Al", 0.4951, 0.7332, 0.937], ["O", 0.1984, 0.2087, 0.7542], ["O", 0.6195, 0.488, 0.8631], ["Si", 0.3628, 0.6363, 0.8411]]}, "structure_after_r2scan": {"lattice_angstrom": [[9.567, 5.524, 0.0], [-9.567, 5.524, 0.0], [0.0, 0.0, 46.059]], "sites_fractional": [["Ga", 0.0029, 0.506, 0.6084], ["Ga", 0.1628, 0.8324, 0.6118], ["Ga", 0.9961, 0.0049, 0.6094], ["Ga", 0.1689, 0.3388, 0.6088], ["Ga", 0.331, 0.6668, 0.6107], ["Ga", 0.3322, 0.1713, 0.6085], ["Ga", 0.5063, 0.5082, 0.6094], ["Ga", 0.665, 0.8343, 0.6062], ["Ga", 0.4956, 0.9972, 0.6105], ["Ga", 0.6648, 0.3311, 0.6087], ["Ga", 0.8326, 0.6694, 0.6086], ["Ga", 0.8351, 0.1704, 0.6062], ["N", 0.167, 0.6718, 0.5949], ["N", 0.3288, 0.0009, 0.597], ["N", 0.1653, 0.1697, 0.5951], ["N", 0.3376, 0.5019, 0.5954], ["N", 0.4963, 0.8326, 0.5953], ["N", 0.5013, 0.3366, 0.5955], ["N", 0.6696, 0.6694, 0.5939], ["N", 0.8324, 0.0028, 0.5936], ["N", 0.6624, 0.1649, 0.595], ["N", 0.832, 0.5005, 0.596], ["N", 0.9991, 0.8381, 0.5962], ["N", 0.0031, 0.3402, 0.5949], ["Ga", 0.1675, 0.6681, 0.5531], ["Ga", 0.3321, 0.9994, 0.5538], ["Ga", 0.1663, 0.1671, 0.5528], ["Ga", 0.3343, 0.5006, 0.5532], ["Ga", 0.4986, 0.8329, 0.553], ["Ga", 0.5002, 0.3341, 0.5529], ["Ga", 0.6671, 0.6665, 0.5521], ["Ga", 0.8338, 0.0001, 0.552], ["Ga", 0.6652, 0.1658, 0.5527], ["Ga", 0.8332, 0.5, 0.553], ["Ga", 0.0005, 0.8344, 0.5534], ["Ga", 0.0012, 0.3349, 0.5525], ["N", 0.0, 0.5, 0.5389], ["N", 0.1667, 0.8333, 0.5389], ["N", 0.0, 0.0, 0.5389], ["N", 0.1667, 0.3333, 0.5389], ["N", 0.3333, 0.6667, 0.5389], ["N", 0.3333, 0.1667, 0.5389], ["N", 0.5, 0.5, 0.5389], ["N", 0.6667, 0.8333, 0.5389], ["N", 0.5, 0.0, 0.5389], ["N", 0.6667, 0.3333, 0.5389], ["N", 0.8333, 0.6667, 0.5389], ["N", 0.8333, 0.1667, 0.5389], ["Ga", 0.0, 0.5, 0.4964], ["Ga", 0.1667, 0.8333, 0.4964], ["Ga", 0.0, 0.0, 0.4964], ["Ga", 0.1667, 0.3333, 0.4964], ["Ga", 0.3333, 0.6667, 0.4964], ["Ga", 0.3333, 0.1667, 0.4964], ["Ga", 0.5, 0.5, 0.4964], ["Ga", 0.6667, 0.8333, 0.4964], ["Ga", 0.5, 0.0, 0.4964], ["Ga", 0.6667, 0.3333, 0.4964], ["Ga", 0.8333, 0.6667, 0.4964], ["Ga", 0.8333, 0.1667, 0.4964], ["N", 0.1667, 0.6667, 0.4825], ["N", 0.3333, 1.0, 0.4825], ["N", 0.1667, 0.1667, 0.4825], ["N", 0.3333, 0.5, 0.4825], ["N", 0.5, 0.8333, 0.4825], ["N", 0.5, 0.3333, 0.4825], ["N", 0.6667, 0.6667, 0.4825], ["N", 0.8333, 1.0, 0.4825], ["N", 0.6667, 0.1667, 0.4825], ["N", 0.8333, 0.5, 0.4825], ["N", 0.0, 0.8333, 0.4825], ["N", 1.0, 0.3333, 0.4825], ["Ga", 0.1667, 0.6667, 0.44], ["Ga", 0.3333, 1.0, 0.44], ["Ga", 0.1667, 0.1667, 0.44], ["Ga", 0.3333, 0.5, 0.44], ["Ga", 0.5, 0.8333, 0.44], ["Ga", 0.5, 0.3333, 0.44], ["Ga", 0.6667, 0.6667, 0.44], ["Ga", 0.8333, 1.0, 0.44], ["Ga", 0.6667, 0.1667, 0.44], ["Ga", 0.8333, 0.5, 0.44], ["Ga", 0.0, 0.8333, 0.44], ["Ga", 1.0, 0.3333, 0.44], ["N", 0.0, 0.5, 0.4261], ["N", 0.1667, 0.8333, 0.4261], ["N", 0.0, 0.0, 0.4261], ["N", 0.1667, 0.3333, 0.4261], ["N", 0.3333, 0.6667, 0.4261], ["N", 0.3333, 0.1667, 0.4261], ["N", 0.5, 0.5, 0.4261], ["N", 0.6667, 0.8333, 0.4261], ["N", 0.5, 0.0, 0.4261], ["N", 0.6667, 0.3333, 0.4261], ["N", 0.8333, 0.6667, 0.4261], ["N", 0.8333, 0.1667, 0.4261], ["Ga", 0.0, 0.5, 0.3836], ["Ga", 0.1667, 0.8333, 0.3836], ["Ga", 0.0, 0.0, 0.3836], ["Ga", 0.1667, 0.3333, 0.3836], ["Ga", 0.3333, 0.6667, 0.3836], ["Ga", 0.3333, 0.1667, 0.3836], ["Ga", 0.5, 0.5, 0.3836], ["Ga", 0.6667, 0.8333, 0.3836], ["Ga", 0.5, 0.0, 0.3836], ["Ga", 0.6667, 0.3333, 0.3836], ["Ga", 0.8333, 0.6667, 0.3836], ["Ga", 0.8333, 0.1667, 0.3836], ["N", 0.1667, 0.6667, 0.3697], ["N", 0.3333, 1.0, 0.3697], ["N", 0.1667, 0.1667, 0.3697], ["N", 0.3333, 0.5, 0.3697], ["N", 0.5, 0.8333, 0.3697], ["N", 0.5, 0.3333, 0.3697], ["N", 0.6667, 0.6667, 0.3697], ["N", 0.8333, 1.0, 0.3697], ["N", 0.6667, 0.1667, 0.3697], ["N", 0.8333, 0.5, 0.3697], ["N", 0.0, 0.8333, 0.3697], ["N", 1.0, 0.3333, 0.3697], ["H", 0.3333, 1.0, 0.3476], ["H", 0.1667, 0.1667, 0.3476], ["H", 0.3333, 0.5, 0.3476], ["H", 0.5, 0.8333, 0.3476], ["H", 0.6667, 0.6667, 0.3476], ["H", 0.6667, 0.1667, 0.3476], ["H", 0.8333, 0.5, 0.3476], ["H", 0.0, 0.8333, 0.3476], ["H", 1.0, 0.3333, 0.3476], ["Ga", 0.0014, 0.499, 0.9989], ["Ga", 0.1667, 0.8371, 0.9988], ["Ga", 0.9981, 0.997, 0.0034], ["Ga", 0.165, 0.3269, 0.0019], ["Ga", 0.3316, 0.6627, 0.9974], ["Ga", 0.3351, 0.1682, 0.0006], ["Ga", 0.5057, 0.4997, 0.9991], ["Ga", 0.6638, 0.8275, 0.9989], ["Ga", 0.5034, 0.9972, 0.0018], ["Ga", 0.6613, 0.3251, 0.9987], ["Ga", 0.832, 0.6663, 0.0014], ["Ga", 0.834, 0.1635, 0.0004], ["N", 0.1673, 0.6684, 0.0128], ["N", 0.3351, 0.9993, 0.0136], ["N", 0.1672, 0.1641, 0.0153], ["N", 0.3348, 0.4972, 0.0124], ["N", 0.4967, 0.8265, 0.0136], ["N", 0.5025, 0.3328, 0.0141], ["N", 0.6663, 0.6649, 0.015], ["N", 0.8285, 0.9935, 0.0146], ["N", 0.6693, 0.1671, 0.0143], ["N", 0.8311, 0.4946, 0.0116], ["N", 0.0018, 0.8316, 0.0151], ["N", 0.0012, 0.3347, 0.0144], ["Ga", 0.1674, 0.6675, 0.0555], ["Ga", 0.3332, 0.9995, 0.0561], ["Ga", 0.1673, 0.1668, 0.0571], ["Ga", 0.3343, 0.5005, 0.0556], ["Ga", 0.4994, 0.8316, 0.0559], ["Ga", 0.5008, 0.3338, 0.0562], ["Ga", 0.6664, 0.6668, 0.0565], ["Ga", 0.8316, 0.9985, 0.0565], ["Ga", 0.6674, 0.1674, 0.0564], ["Ga", 0.8329, 0.4986, 0.0555], ["Ga", 0.0007, 0.8329, 0.0569], ["Ga", 0.9999, 0.3338, 0.0564], ["N", 0.0, 0.5, 0.0703], ["N", 0.1667, 0.8333, 0.0703], ["N", 0.0, 0.0, 0.0703], ["N", 0.1667, 0.3333, 0.0703], ["N", 0.3333, 0.6667, 0.0703], ["N", 0.3333, 0.1667, 0.0703], ["N", 0.5, 0.5, 0.0703], ["N", 0.6667, 0.8333, 0.0703], ["N", 0.5, 0.0, 0.0703], ["N", 0.6667, 0.3333, 0.0703], ["N", 0.8333, 0.6667, 0.0703], ["N", 0.8333, 0.1667, 0.0703], ["Ga", 0.0, 0.5, 0.1128], ["Ga", 0.1667, 0.8333, 0.1128], ["Ga", 0.0, 0.0, 0.1128], ["Ga", 0.1667, 0.3333, 0.1128], ["Ga", 0.3333, 0.6667, 0.1128], ["Ga", 0.3333, 0.1667, 0.1128], ["Ga", 0.5, 0.5, 0.1128], ["Ga", 0.6667, 0.8333, 0.1128], ["Ga", 0.5, 0.0, 0.1128], ["Ga", 0.6667, 0.3333, 0.1128], ["Ga", 0.8333, 0.6667, 0.1128], ["Ga", 0.8333, 0.1667, 0.1128], ["N", 0.1667, 0.6667, 0.1267], ["N", 0.3333, 1.0, 0.1267], ["N", 0.1667, 0.1667, 0.1267], ["N", 0.3333, 0.5, 0.1267], ["N", 0.5, 0.8333, 0.1267], ["N", 0.5, 0.3333, 0.1267], ["N", 0.6667, 0.6667, 0.1267], ["N", 0.8333, 1.0, 0.1267], ["N", 0.6667, 0.1667, 0.1267], ["N", 0.8333, 0.5, 0.1267], ["N", 0.0, 0.8333, 0.1267], ["N", 1.0, 0.3333, 0.1267], ["Ga", 0.1667, 0.6667, 0.1692], ["Ga", 0.3333, 1.0, 0.1692], ["Ga", 0.1667, 0.1667, 0.1692], ["Ga", 0.3333, 0.5, 0.1692], ["Ga", 0.5, 0.8333, 0.1692], ["Ga", 0.5, 0.3333, 0.1692], ["Ga", 0.6667, 0.6667, 0.1692], ["Ga", 0.8333, 1.0, 0.1692], ["Ga", 0.6667, 0.1667, 0.1692], ["Ga", 0.8333, 0.5, 0.1692], ["Ga", 0.0, 0.8333, 0.1692], ["Ga", 1.0, 0.3333, 0.1692], ["N", 0.0, 0.5, 0.1831], ["N", 0.1667, 0.8333, 0.1831], ["N", 0.0, 0.0, 0.1831], ["N", 0.1667, 0.3333, 0.1831], ["N", 0.3333, 0.6667, 0.1831], ["N", 0.3333, 0.1667, 0.1831], ["N", 0.5, 0.5, 0.1831], ["N", 0.6667, 0.8333, 0.1831], ["N", 0.5, 0.0, 0.1831], ["N", 0.6667, 0.3333, 0.1831], ["N", 0.8333, 0.6667, 0.1831], ["N", 0.8333, 0.1667, 0.1831], ["Ga", 0.0, 0.5, 0.2256], ["Ga", 0.1667, 0.8333, 0.2256], ["Ga", 0.0, 0.0, 0.2256], ["Ga", 0.1667, 0.3333, 0.2256], ["Ga", 0.3333, 0.6667, 0.2256], ["Ga", 0.3333, 0.1667, 0.2256], ["Ga", 0.5, 0.5, 0.2256], ["Ga", 0.6667, 0.8333, 0.2256], ["Ga", 0.5, 0.0, 0.2256], ["Ga", 0.6667, 0.3333, 0.2256], ["Ga", 0.8333, 0.6667, 0.2256], ["Ga", 0.8333, 0.1667, 0.2256], ["N", 0.1667, 0.6667, 0.2394], ["N", 0.3333, 1.0, 0.2394], ["N", 0.1667, 0.1667, 0.2394], ["N", 0.3333, 0.5, 0.2394], ["N", 0.5, 0.8333, 0.2394], ["N", 0.5, 0.3333, 0.2394], ["N", 0.6667, 0.6667, 0.2394], ["N", 0.8333, 1.0, 0.2394], ["N", 0.6667, 0.1667, 0.2394], ["N", 0.8333, 0.5, 0.2394], ["N", 0.0, 0.8333, 0.2394], ["N", 1.0, 0.3333, 0.2394], ["H", 0.3333, 1.0, 0.2616], ["H", 0.1667, 0.1667, 0.2616], ["H", 0.3333, 0.5, 0.2616], ["H", 0.5, 0.8333, 0.2616], ["H", 0.6667, 0.6667, 0.2616], ["H", 0.6667, 0.1667, 0.2616], ["H", 0.8333, 0.5, 0.2616], ["H", 0.0, 0.8333, 0.2616], ["H", 1.0, 0.3333, 0.2616], ["N", 0.6597, 0.9107, 0.7373], ["O", 0.0419, 0.5193, 0.9584], ["O", 0.095, 0.8134, 0.8354], ["O", 0.9839, 0.1187, 0.9098], ["O", 0.4258, 0.8314, 0.7007], ["O", 0.0058, 0.5228, 0.6499], ["O", 0.139, 0.4119, 0.9079], ["Al", 0.7999, 0.9993, 0.6651], ["Al", 0.2155, 0.5656, 0.888], ["O", 0.406, 0.1906, 0.7492], ["Al", 0.9839, 0.8502, 0.9452], ["O", 0.8435, 0.7028, 0.9628], ["Al", 0.6991, 0.672, 0.9365], ["O", 0.2728, 0.8937, 0.8727], ["N", 0.4419, 0.7027, 0.7562], ["N", 0.6792, 0.058, 0.6876], ["Al", 0.527, 0.3095, 0.8693], ["O", 0.6311, 0.9143, 0.7952], ["O", 0.1796, 0.2412, 0.8664], ["Al", 0.2742, 0.9838, 0.8395], ["Al", 0.2846, 0.5879, 0.7753], ["Al", 0.5738, 0.4874, 0.7255], ["Al", 0.71, 0.7082, 0.6691], ["Al", 0.3542, 0.1778, 0.7098], ["O", 0.1919, 0.682, 0.7765], ["Si", 0.475, 0.835, 0.7338], ["O", 0.9733, 0.4433, 0.8006], ["Si", 0.8551, 0.4758, 0.7161], ["O", 0.9043, 0.2576, 0.8689], ["O", 0.1611, 0.0514, 0.8268], ["O", 0.5634, 0.5239, 0.6485], ["O", 0.9497, 0.6225, 0.6971], ["O", 0.1656, 0.926, 0.7712], ["O", 0.1159, 0.7961, 0.6508], ["Al", 0.4301, 0.9627, 0.8912], ["Al", 0.4897, 0.5126, 0.8879], ["Al", 0.5408, 0.3748, 0.9365], ["Al", 0.2689, 0.1785, 0.8886], ["Al", 0.1671, 0.6942, 0.9434], ["O", 0.4654, 0.3542, 0.6981], ["O", 0.4609, 0.8361, 0.9073], ["O", 0.6202, 0.2788, 0.956], ["Si", 0.6132, 0.8021, 0.769], ["Al", 0.7368, 0.2289, 0.6688], ["O", 0.5613, 0.0439, 0.8649], ["Al", 0.5068, 0.1119, 0.7406], ["Al", 0.7653, 0.5146, 0.8834], ["O", 0.7387, 0.9521, 0.8804], ["Al", 0.7314, 0.1871, 0.878], ["N", 0.5618, 0.6713, 0.9088], ["N", 0.3099, 0.6451, 0.9545], ["O", 0.9514, 0.1836, 0.7226], ["O", 0.9012, 0.1878, 0.7799], ["Al", 0.7657, 0.8155, 0.7261], ["Al", 0.0501, 0.3739, 0.7303], ["Al", 0.9823, 0.8387, 0.7703], ["O", 0.9352, 0.6252, 0.8765], ["O", 0.6799, 0.1576, 0.7501], ["O", 0.6335, 0.7839, 0.9598], ["O", 0.6985, 0.5178, 0.9186], ["Si", 0.0102, 0.9014, 0.8313], ["N", 0.1556, 0.8486, 0.9557], ["O", 0.8605, 0.8225, 0.918], ["O", 0.1403, 0.4171, 0.7653], ["Al", 0.7235, 0.1083, 0.7853], ["O", 0.655, 0.6468, 0.7053], ["Al", 0.0418, 0.2561, 0.8842], ["O", 0.4876, 0.7936, 0.8475], ["O", 0.7052, 0.7309, 0.7621], ["O", 0.7105, 0.4518, 0.728], ["Al", 0.2755, 0.0318, 0.9396], ["O", 0.3677, 0.9336, 0.8141], ["Al", 0.1092, 0.7264, 0.8682], ["O", 0.0084, 0.0055, 0.963], ["O", 0.4671, 0.9729, 0.6492], ["Al", 0.5087, 0.352, 0.6618], ["Al", 0.988, 0.1421, 0.9475], ["Al", 0.1652, 0.4926, 0.6659], ["O", 0.5395, 0.0021, 0.9629], ["O", 0.8271, 0.1662, 0.6456], ["O", 0.1763, 0.0358, 0.9112], ["O", 0.1571, 0.3364, 0.6499], ["O", 0.3455, 0.1789, 0.9614], ["O", 0.3414, 0.5808, 0.8101], ["Al", 0.0024, 0.5705, 0.7746], ["Al", 0.7595, 0.095, 0.7242], ["O", 0.1634, 0.6712, 0.9058], ["Si", 0.5904, 0.1287, 0.9402], ["O", 0.1531, 0.4618, 0.7019], ["O", 0.953, 0.9187, 0.8614], ["O", 0.4206, 0.9329, 0.7529], ["O", 0.6501, 0.139, 0.8142], ["Al", 0.2052, 0.229, 0.8267], ["O", 0.3742, 0.1567, 0.8588], ["O", 0.299, 0.6289, 0.6482], ["O", 0.3549, 0.5469, 0.8692], ["O", 0.9189, 0.8686, 0.8031], ["O", 0.1031, 0.3001, 0.8181], ["O", 0.6381, 0.3026, 0.6499], ["O", 0.9258, 0.664, 0.766], ["O", 0.345, 0.289, 0.8019], ["O", 0.8541, 0.1574, 0.9621], ["Al", 0.5779, 0.8131, 0.8833], ["O", 0.691, 0.3282, 0.8757], ["O", 0.6963, 0.1496, 0.9154], ["O", 0.8182, 0.8839, 0.6897], ["O", 0.9451, 0.9256, 0.7403], ["O", 0.8326, 0.3478, 0.6952], ["O", 0.1389, 0.3064, 0.9611], ["O", 0.8424, 0.6635, 0.6506], ["O", 0.9968, 0.0512, 0.6485], ["Al", 0.058, 0.1007, 0.7306], ["Si", 0.4974, 0.9847, 0.6836], ["Al", 0.8839, 0.9481, 0.8919], ["Al", 0.2762, 0.8677, 0.7795], ["Al", 0.1599, 0.1837, 0.6631], ["Si", 0.9841, 0.6557, 0.6631], ["O", 0.3324, 0.2208, 0.6483], ["N", 0.456, 0.0934, 0.7017], ["Al", 0.5409, 0.9723, 0.8278], ["Si", 0.3457, 0.2865, 0.7671], ["O", 0.178, 0.137, 0.6993], ["O", 0.2022, 0.6316, 0.8533], ["Si", 0.0221, 0.3318, 0.7937], ["O", 0.4366, 0.0683, 0.9212], ["O", 0.4492, 0.4376, 0.753], ["O", 0.5465, 0.5031, 0.9603], ["O", 0.6927, 0.8333, 0.6452], ["O", 0.9572, 0.4637, 0.7408], ["Al", 0.1586, 0.459, 0.9458], ["N", 0.4292, 0.3318, 0.9028], ["Al", 0.4876, 0.7409, 0.9369], ["O", 0.1882, 0.2092, 0.7541], ["O", 0.6064, 0.4961, 0.863], ["Si", 0.3482, 0.6406, 0.841]]}, "definitions": "The barrier for holes is the channel's valence edge less the insulator's, and that for electrons is the insulator's conduction edge less the channel's. By our own rule, the glass's valence edge passes over one filled level for every 20 anions, which in oxides usually puts it 0.2 to 0.7 eV under the highest, and with nitrogen can put it further. Its conduction edge passes over up to as many empty levels that are spread over fewer than ten atoms.", "run_times": ["r²SCAN and HSE06 on the channel's crystal (4 atoms): 11 s on 16 vCPUs (Intel Xeon).", "melt, quench and vibrations of the glass with PET-MAD, 6 runs (126 atoms): 1,116 to 2,886 s each on 4 vCPUs (AMD EPYC, Intel Xeon).", "r²SCAN relaxation of the glass in the DFT code, 6 runs (126 atoms): 120 to 196 s each on 16 vCPUs (AMD EPYC, Intel Xeon).", "levels of the glass in the DFT code, once with HSE06 and twice with dielectric-dependent PBE0, 6 runs (126 atoms): 139 to 372 s each on 16 vCPUs (AMD EPYC).", "melt and quench of the insulator on the channel with PET-MAD, 10 runs (303 atoms): 729 to 2,901 s each on 16 vCPUs (AMD EPYC, Intel Xeon).", "r²SCAN relaxation of the stack in the DFT code, 10 runs (393 atoms): 311 to 972 s each on 16 vCPUs (AMD EPYC, Intel Xeon)."]}